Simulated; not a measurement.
{"formula": "MgZnSe2", "space_group": "P-4m2", "property": "a dopant's or impurity's charge states, levels and formation energy", "of": {"defect": "interstitial Au"}, "series": ["Guests between the atoms in MgZnSe2 (P-4m2)", "Au between the atoms in different crystals"], "results": {"r²SCAN+rVV10": {"method": {"name": "r²SCAN+rVV10 supercell at one k-point, searched from several starting structures in PBEsol, corrected for its size, and set against HSE06's band edges, with the energies of the states that are stable or nearly so from a larger supercell of 96 atoms", "program": "VASP 6.6.1 for the supercells and the alignment of the band edges, and our DFT code for the host's permittivities, gap in HSE06 and competing phases, with our own scripts for the search, the relaxations and the size correction", "known_error": "As it's run here, against 10 measured levels of interstitials (all in Si or Ge), this method was 0.08 eV off on average, or 7% of the gap (18% at worst), where guessing mid-gap is 27% off. Any that it didn't find in the gap (2) count as at its edge. That passed our mark. As it's run here, against 33 measured levels of 4d and 5d metals on a site (21 in Si or Ge), this method was 0.18 eV off on average, or 14% of the gap (35% at worst), and mostly too high, where guessing mid-gap is 26% off. Any that it didn't find in the gap (5) count as at its edge. That passed our mark. The tests of the method as it's run here weren't blind: the calculation, and our rules for which values count, were refined after results on those cases had been seen, though nothing was fitted to them. Formation energies were checked only for 8 interstitial 3d metals in Si, and were 0.43 eV (16%) from measured ones on average, and mostly too low.", "formation_energies": "They are VASP's, all raised by 0.01 eV, which is our DFT code's difference from it on single points at a charge of +1, each with its own elements. That is because VASP's PAW files here are lighter."}, "values": {"host_band_gap_in_HSE06_eV": 2.94, "stable_charges": [1, -1], "further_charges_may_be_stable": true, "transition_levels": [{"charges": "+1/-1", "above_valence_band_eV": 2.35, "below_conduction_band_eV": 0.59}], "formation_energy_with_fermi_level_at_valence_band_top_eV": {"+2": 0.76, "+1": 0.24, "0": 2.65, "-1": 4.95}, "formation_energy_with_fermi_level_in_mid_gap_eV": 1.71, "growth_for_these_energies": {"favours_the_defect": "most", "chemical_potentials_from_elements_at_0_K_eV": {"Au": 0.0}, "in_equilibrium_with": ["elemental Au"]}, "capture_of_a_carrier": {"charge_before": -1, "captures": "hole", "zero_phonon_line_eV": 2.3, "relaxation_energy_eV": 0.49, "mean_phonon_energy_meV": 26, "huang_rhys_factor": 19.1, "classical_barrier_to_nonradiative_capture_eV": 1.65, "emission_peak_if_radiative_eV": 1.81, "emission_width_at_300_K_eV": 0.39}}, "bader_charges": {"method": "Bader's partition of r²SCAN+rVV10's density in our DFT code, on VASP's structures and spins, in units of e. They are usually much smaller than formal charges.", "by_the_cell's_charge": {"+1": {"guest": -0.13, "nearest_neighbours": [{"element": "Zn", "count": 1, "mean_charge": 0.81, "in_the_perfect_crystal": 0.85}, {"element": "Se", "count": 2, "mean_charge": -0.98, "in_the_perfect_crystal": -1.25}]}, "−1": {"guest": -1.09, "nearest_neighbours": [{"element": "Mg", "count": 4, "mean_charge": 1.65, "in_the_perfect_crystal": 1.64}, {"element": "Zn", "count": 2, "mean_charge": 0.85, "in_the_perfect_crystal": 0.85}, {"element": "Se", "count": 4, "mean_charge": -1.13, "in_the_perfect_crystal": -1.25}]}}}, "second_code": {"method": "Our DFT code repeated the stable states in r²SCAN+rVV10 as single points on VASP's structures and spins, with its own PAW files and its own energies of the elements. It then searched each for a lower electronic state, with the spin free and the atoms held. The structures, the band edges, any change in a larger supercell and any hydrogen-like estimate are taken from the first calculation, so those aren't checked.", "levels_above_valence_band": {"(+1/−1)": {"VASP_eV": 2.35, "dft_eV": 2.36, "difference_as_percent_of_the_gap": 0.4}}, "formation_energy_from_the_elements_in_mid_gap": {"VASP_eV": 1.7, "dft_eV": 1.71, "difference_as_percent": 0.5}, "search_by_charge": {"+1": "It found no state more than 0.05 eV lower.", "−1": "It found no state more than 0.05 eV lower."}}, "g0w0": {"method": "Our DFT code ran G₀W₀ from r²SCAN, without spin–orbit coupling, on the host's own cell, with a k-mesh of 4×4×3, and on the defect's closed shells, with the supercell's 48 sites and one k-point. A closed shell's quasiparticle gives the level with the atoms held, and our own code corrects that for the cell's size, taking its charge as a point. VASP's energy of the relaxation that follows is added where an electron leaves, and subtracted where one arrives. A level that takes several electrons at once is the mean of its steps. These levels weren't converged in the cell's size or checked against measurements, and a d or f level can depend strongly on the functional from which G₀W₀ starts.", "host's_gap_eV": 3.52, "levels": {"(+1/−1)": {"r²SCAN+rVV10's_level_as_percent_of_HSE06's_gap": 80, "G₀W₀'s_level_above_its_valence_band_eV": 2.75, "as_percent_of_its_gap": 78, "steps": [{"from_charge": 1, "to_charge": 0, "G₀W₀'s_level_with_the_atoms_held_eV": 3.85, "r²SCAN+rVV10's_relaxation_energy_eV": 1.05, "change_in_a_larger_supercell_eV": 0.03}, {"from_charge": -1, "to_charge": 0, "G₀W₀'s_level_with_the_atoms_held_eV": 2.19, "r²SCAN+rVV10's_relaxation_energy_eV": 0.49, "change_in_a_larger_supercell_eV": -0.02}]}}}}, "HSE06": {"method": {"name": "HSE06 supercell at one k-point, with the atoms relaxed from where r²SCAN+rVV10 left them after a search in PBEsol, and corrected for its size, with r²SCAN+rVV10's changes of energy in a larger supercell of 96 atoms", "program": "Our DFT code, after the semilocal runs in VASP 6.6.1, with our own scripts for the search, the relaxations and the size correction", "known_error": "As it's run here, against 9 measured levels of interstitials (all in Si or Ge), this method was 0.13 eV off on average, or 12% of the gap (28% at worst), where guessing mid-gap is 26% off. Any that it didn't find in the gap (2) count as at its edge. That missed our pass mark, since it lacked over a fifth of the levels. It gave no value for 1 more. As it's run here, against 33 measured levels of 4d and 5d metals on a site (21 in Si or Ge), this method was 0.12 eV off on average, or 10% of the gap (32% at worst), and mostly too high, where guessing mid-gap is 26% off. Any that it didn't find in the gap (6) count as at its edge. That passed our mark. The tests of the method as it's run here weren't blind: the calculation, and our rules for which values count, were refined after results on those cases had been seen, though nothing was fitted to them."}, "values": {"host_band_gap_eV": 2.94, "stable_charges": [1, -1], "further_charges_may_be_stable": true, "transition_levels": [{"charges": "+1/-1", "above_valence_band_eV": 2.49, "below_conduction_band_eV": 0.45}]}}, "DD-RSH-CAM": {"method": {"name": "DD-RSH-CAM supercell at one k-point, with the atoms relaxed from where r²SCAN+rVV10 left them after a search in PBEsol, and corrected for its size, with r²SCAN+rVV10's changes of energy in a larger supercell of 96 atoms", "program": "Our DFT code, after the semilocal runs in VASP 6.6.1, with our own scripts for the search, the relaxations and the size correction", "known_error": "As it's run here, against 9 measured levels of interstitials (all in Si or Ge), this method was 0.23 eV off on average, or 20% of the gap (54% at worst), and mostly too high, where guessing mid-gap is 26% off. Any that it didn't find in the gap (2) count as at its edge. That missed our pass mark, since it lacked over a fifth of the levels. It gave no value for 1 more. As it's run here, against 31 measured levels of 4d and 5d metals on a site (21 in Si or Ge), this method was 0.17 eV off on average, or 13% of the gap (32% at worst), and mostly too high, where guessing mid-gap is 25% off. Any that it didn't find in the gap (6) count as at its edge. That passed our mark. It gave no value for 2 more. The tests of the method as it's run here weren't blind: the calculation, and our rules for which values count, were refined after results on those cases had been seen, though nothing was fitted to them."}, "values": {"host_band_gap_eV": 3.75, "stable_charges": [1, 0, -1], "transition_levels": [{"charges": "+1/0", "above_valence_band_eV": 2.98, "below_conduction_band_eV": 0.77}, {"charges": "0/-1", "above_valence_band_eV": 3.05, "below_conduction_band_eV": 0.71}], "capture_of_a_carrier": {"charge_before": 0, "captures": "hole", "zero_phonon_line_eV": 2.98, "relaxation_energy_eV": 0.5, "mean_phonon_energy_meV": null, "huang_rhys_factor": null, "classical_barrier_to_nonradiative_capture_eV": null, "emission_peak_if_radiative_eV": 2.48, "emission_width_at_300_K_eV": 0.39}}}}, "agreement": "The functionals r²SCAN+rVV10, HSE06 and DD-RSH-CAM agree that this defect can turn positive (a donor level) or negative (an acceptor level), but not on its charges: in r²SCAN+rVV10 and HSE06 it is stable at a charge of +1 and −1; in DD-RSH-CAM at +1, 0 and −1. A level counts here however deep it is, and needn't dope the crystal. Further charges may be stable in r²SCAN+rVV10 and HSE06. The one level that can be compared is (+1/−1): r²SCAN+rVV10 and HSE06 put it 80% and 85% of the way up their gaps, and differ by 5% of the gap. These results aren't independent: the hybrids start from r²SCAN+rVV10's structures and spins, or from each other's, and try no other charge, and r²SCAN+rVV10 takes HSE06's band edges.", "formation_energy_from_the_elements_in_mid_gap": {"about": "The guest comes from its element at 0 K, and any atom that it replaces returns to its own, so no compound limits their chemical potentials. The Fermi level is in the middle of HSE06's gap, and each method has its own lowest charge there. The elements have r²SCAN's structures and magnetic orders in each method, but for weak moments and moves worth under 0.05 eV, and any change that r²SCAN found in a larger supercell is added in each. Unless it's noted otherwise, the r²SCAN and rev-vdW-DF2 values are VASP's, shifted by our DFT code's difference from it on single points in r²SCAN. The HSE06 value comes from the same code and supercells as its levels, with no dispersion forces. The rev-vdW-DF2 value comes from single points in VASP on r²SCAN's structures and spins, at each charge within 0.5 eV of the lowest in r²SCAN. HSE06's and rev-vdW-DF2's formation energies haven't been checked against measurements.", "r²SCAN+rVV10": {"program": "VASP, shifted towards our DFT code", "charge": 1, "energy_eV": 1.71}, "HSE06": {"program": "our DFT code", "charge": 1, "energy_eV": 1.71, "by_charge_with_fermi_level_at_valence_band_top_eV": {"+1": 0.24, "−1": 5.22}}, "rev-vdW-DF2": {"program": "VASP, shifted towards our DFT code", "charge": 1, "energy_eV": 1.8}, "agreement": {"on_the_sign": "they agree", "spread_eV": 0.09, "spread_as_percent_of_the_mean_size": 5}}, "explaining_quantities": {"about": "These are for the first supercell, and the charges that came out stable, except those whose energy is only an estimate. Each functional relaxes from the last one's structure, and stops once it's predicted to gain under 8 meV more (16 in r²SCAN, after its first step), so distances may be a few hundredths of an Å off its own minimum, or still the last one's. One k-point can split bonds that should be equal, by as much as 6% for a soft centre in a narrow gap, and so a splitting of that size doesn't show a real distortion. A guest's move off its site may be false too. Orbitals are Kohn–Sham ones at the supercell's one k-point, which misses the band edges, and count from that functional's own valence-band top with no correction for the cell's charge, so they aren't transition levels. The nearest atoms needn't all be bonded.", "host_band_edges_on_r²SCAN+rVV10's_structure_with_the_mean_potentials_aligned": {"r²SCAN+rVV10": {"valence_band_top_eV": 0.0, "conduction_band_bottom_eV": 2.42}, "HSE06": {"valence_band_top_eV": -0.35, "conduction_band_bottom_eV": 2.6}}, "host_static_permittivity_in_r²SCAN_principal_values": [7.8, 8.1, 8.1], "r²SCAN+rVV10": {"moments_and_shares": "within VASP's atomic spheres", "by_charge": {"+1": {"nearest_atoms_Å": {"Se": [2.4, 2.42], "Zn": [2.45], "Mg": [3.24]}, "largest_move_of_a_host_atom_Å": 0.81, "the_cell's_moment_μB": 0, "highest_filled_orbital": {"eV": -0.22, "percent_on_the_guest": 5}, "lowest_empty_orbital": {"eV": 3.08, "percent_on_the_guest": 22}}, "-1": {"nearest_atoms_Å": {"Mg": [2.7, 2.73, 2.75, 2.76], "Zn": [2.73, 2.74], "Se": [2.88, 2.91, 2.93, 2.95]}, "largest_move_of_a_host_atom_Å": 0.38, "the_cell's_moment_μB": 0, "highest_filled_orbital": {"eV": 1.52, "percent_on_the_guest": 26}, "lowest_empty_orbital": {"eV": 3.25, "percent_on_the_guest": 8}}}}, "HSE06": {"moments_and_shares": "Hirshfeld's and Voronoi's, in our DFT code", "by_charge": {"+1": {"nearest_atoms_Å": {"Se": [2.4, 2.4], "Zn": [2.47], "Mg": [3.26]}, "largest_move_of_a_host_atom_Å": 0.82, "the_cell's_moment_μB": 0, "highest_filled_orbital": {"eV": -0.23, "percent_on_the_guest": 4}, "lowest_empty_orbital": {"eV": 3.7, "percent_on_the_guest": 14}}, "-1": {"nearest_atoms_Å": {"Mg": [2.71, 2.74, 2.76, 2.77], "Zn": [2.75, 2.76], "Se": [2.85, 2.88, 2.9, 2.93]}, "largest_move_of_a_host_atom_Å": 0.36, "the_cell's_moment_μB": 0, "highest_filled_orbital": {"eV": 1.9, "percent_on_the_guest": 23}, "lowest_empty_orbital": {"eV": 3.88, "percent_on_the_guest": 6}}}}, "DD-RSH-CAM": {"moments_and_shares": "Hirshfeld's and Voronoi's, in our DFT code", "by_charge": {"+1": {"nearest_atoms_Å": {"Se": [2.38, 2.39], "Zn": [2.48], "Mg": [3.25]}, "largest_move_of_a_host_atom_Å": 0.8, "the_cell's_moment_μB": 0, "highest_filled_orbital": {"eV": -0.23, "percent_on_the_guest": 4}, "lowest_empty_orbital": {"eV": 4.5, "percent_on_the_guest": 12}}, "0": {"nearest_atoms_Å": {"Se": [2.74, 2.76, 2.77, 2.78], "Mg": [2.82, 2.84, 2.87, 2.87], "Zn": [2.86, 2.89]}, "largest_move_of_a_host_atom_Å": 0.24, "the_cell's_moment_μB": 1, "moment_on_the_guest_μB": 0.25, "highest_filled_orbital": {"eV": 2.45, "percent_on_the_guest": 25}, "lowest_empty_orbital": {"eV": 3.66, "percent_on_the_guest": 24}}, "-1": {"nearest_atoms_Å": {"Mg": [2.71, 2.74, 2.76, 2.77], "Zn": [2.76, 2.77], "Se": [2.85, 2.88, 2.9, 2.93]}, "largest_move_of_a_host_atom_Å": 0.37, "the_cell's_moment_μB": 0, "highest_filled_orbital": {"eV": 2.17, "percent_on_the_guest": 24}, "lowest_empty_orbital": {"eV": 4.67, "percent_on_the_guest": 7}}}}}, "structure": {"host": {"relaxed_in": "r²SCAN+rVV10", "relaxed_by": "our DFT code", "cell": {"a": 4.081, "c": 5.816}, "sites": [["Mg", "1a", 0, 0, 0], ["Zn", "1c", 0.5, 0.5, 0.5], ["Se", "2g", 0, 0.5, 0.2628]], "starting_structure": "an ordered model of a disordered alloy, made by putting other elements into a structure from the Materials Project or the Crystallography Open Database and relaxing it with the learned potential PET-OMat"}, "defect_in_r²SCAN+rVV10": {"supercell_vectors_Å": [[-4.081, -8.161, -5.816], [4.081, -8.161, 5.816], [-8.161, 4.081, 5.816]], "the_16_nearest_atoms_from_the_guest_by_charge_Å": {"+1": [["Se", 1.31, 1.16, -1.65], ["Se", -1.26, -1.28, 1.62], ["Zn", -1.85, 1.59, 0.1], ["Mg", 0.87, -0.99, -2.96], ["Mg", 0.88, -1.01, 3.01], ["Zn", 3.09, 1.15, 0.08], ["Se", 2.89, -0.93, 1.42], ["Zn", -1.19, -3.16, 0.0], ["Se", 0.86, -2.98, -1.35], ["Se", -1.27, 3.3, 1.55], ["Se", -3.48, 1.1, -1.47], ["Zn", 2.89, -2.98, 0.04], ["Mg", 0.86, 3.07, 2.96], ["Mg", -3.23, -1.01, -2.89], ["Mg", 0.81, 3.28, -2.96], ["Se", 2.87, 3.16, 1.43]], "-1": [["Mg", 1.93, -1.9, -0.01], ["Zn", 0.06, 0.0, 2.73], ["Mg", 1.98, 1.88, -0.08], ["Zn", 0.03, -0.03, -2.74], ["Mg", -1.92, 1.97, -0.01], ["Mg", -1.93, -1.97, 0.0], ["Se", -2.31, 0.0, 1.71], ["Se", 0.02, 2.32, -1.75], ["Se", 0.0, -2.36, -1.73], ["Se", 2.41, 0.01, 1.71], ["Se", 2.01, 3.94, 1.42], ["Se", -1.98, -0.04, -4.23], ["Se", 0.05, 2.02, 4.22], ["Se", 2.06, -3.96, 1.47], ["Se", 0.04, -2.01, 4.26], ["Se", 4.03, -1.99, -1.46]]}}}, "notes": {"on all the methods": ["Charges from +3 to −3 were calculated, in a supercell of 48 atoms whose images lie 10.8 Å apart. There, at one mean-value k-point, away from Γ, VASP relaxed 135 defect structures with PBEsol, and then, with r²SCAN+rVV10, the best at each charge that the defect held. A relaxation stops, often at its first step in the second functional, once it is predicted to gain under 4 meV more in the first or 8 meV in the second (16 after its first step), and that gain is counted. One that runs out of steps may have up to 50 meV left. The size correction (after Kumagai and Oba) uses a static permittivity of 7.8 to 8.1 by axis. Of the structures in PBEsol, 88 began from random places, at charges of +2, +1, 0 and −1, and one of these came to no usable end. An earlier best structure at each such charge was also relaxed further in PBEsol, towards a tolerance of 0.2 meV. Where PBEsol left other forms near the best there, the lowest few were relaxed in r²SCAN+rVV10 too. Last, five in PBEsol began from the best structure of a nearby charge. That stage, with its finds carried to nearby charges, lowered the first supercell's own state by 0.13 eV at +2 and 0.19 eV at +1. Since the first supercell's size can decide between close structures, two more of them, at a charge of +1, were relaxed in r²SCAN+rVV10 in a larger one too. No clearly lower state came of that.", "Only its likeliest places and some random ones were calculated, so a lower one may have been missed.", "A guest that takes a host atom's site, and leaves that atom between the others, can count as this defect too, but the search often misses such forms. The values aren't compared with those of the two as separate defects, which may cost less.", "Only the nearest neighbours are listed, so longer bonds may be left out.", "Every value leaves out spin–orbit coupling, which in r²SCAN+rVV10 narrows the host's gap by 0.12 eV (5%). It is strong in the 5d shell of Au, so any level or spin that involves that shell is less sure.", "The host was relaxed with its symmetry kept. On a coarser k-mesh that both codes took, VASP's gap with the supercell's PAW files differs from our DFT code's in HSE06 by −0.015 eV (−0.5%), and in DD-RSH-CAM by −0.023 eV (−0.6%).", "DD-RSH-CAM's share of exact exchange comes from the electronic permittivity in r²SCAN, and wasn't made self-consistent. Fitted to the screening in the random-phase approximation on r²SCAN's bands, its inverse range is 1.19 Å⁻¹.", "The search can still miss a lower structure. In 91 settled defects of a random sample, twelve further random starting structures at each charge that they held lowered the least energy at some Fermi level by over 0.1 eV in 11, in r²SCAN's first supercell. The median of those falls was 0.4 eV (17% of the gap), and the largest 1.9 eV. Counting unstable charges too, 27 of 424 states fell by over 0.1 eV. This record's search had one more round than was tested there, and how often that still misses a structure wasn't measured.", "At a charge of +2 and +1, the search's last stage replaced its earlier state, for a gain of under 0.5 eV. That earlier state could still be the lower in a larger supercell or a hybrid.", "To scale any error here, 0.1 eV is 3.4% of this crystal's gap in HSE06. The tests and other runs of ours that the methods' notes cite mostly used earlier builds of the programs."], "on r²SCAN+rVV10": ["Aligned by the mean electrostatic potential, HSE06's valence-band top lies 0.35 eV below r²SCAN+rVV10's, and its conduction-band bottom 0.18 eV above r²SCAN+rVV10's, whose gap is 2.42 eV with the supercell's settings. Unless it is said below, a deep level stays put while those edges move, so its depth changes by that edge's shift.", "With r²SCAN+rVV10, VASP also relaxed the states that are stable or nearly so in a larger supercell, of 96 atoms whose images lie 14.2 Å apart, and corrected them likewise. That changed their energies by −0.03 eV at +1, 0.00 eV at 0 and −0.02 eV at −1. The results include those changes, while the structures and the relaxation that follows a capture are the first cell's. Any other charge takes the change of the nearest one that was repeated. Counting from the valence-band top, the first cell alone gave (+1/−1) at 2.35 eV.", "The level (+1/−1) takes more than one electron at once, but there the charge 0 lies 0.05 eV higher, so near that a negative U isn't shown.", "At a charge of +1, it has 2 Se at 2.41 Å and 1 Zn at 2.45 Å, and one Zn atom has moved 0.8 Å away from it. At a charge of −1, it has 4 Mg at 2.70 to 2.76 Å, 2 Zn at 2.73 Å and 4 Se at 2.88 to 2.95 Å.", "At a charge of −1 the defect can capture a hole from the valence-band top, which frees 2.30 eV. The atoms then move, by 3.4 amu^½ Å in mass-weighted distance, and give 0.49 eV to phonons, so the emission peaks at 1.81 eV. Of that relaxation, 0.11 eV is the correction for the cell's size, mostly for the ions' polarisation beyond it. The motion and its forces are only those within the cell. By the forces that set off that motion, the phonons' mean energy is 26 meV, and so the Huang–Rhys factor is 19. That makes the band 0.27 eV wide at half its height in the cold, and 0.39 eV at 300 K. The two states' parabolas cross 1.6 eV up, which is the classical barrier to capture without light. Any error in HSE06's gap passes into these energies. This capture is at the level (0/−1), 2.30 eV above the valence-band top and 0.64 eV below the conduction-band bottom. That isn't among the levels above, since the state at a charge of 0 misses being stable by 0.05 eV where it comes nearest. In that state, with one unpaired electron, it has 4 Se at 2.78 to 2.81 Å, 4 Mg at 2.81 to 2.85 Å and 2 Zn at 2.83 to 2.86 Å. Stiff modes rule the phonons' mean energy, so the Huang–Rhys factor is a lower bound. This isn't the light of a transition within Au's own d or f shells, which wasn't calculated. In our tests of an earlier version of this method in GaN, emission peaks were 0.15 to 0.9 eV too low, or 4 to 26% of its gap.", "At a charge of −3 at least one starting structure didn't settle, or moved atoms too far out for this cell, and is left out. Where Au has a partly filled d or f shell, its levels are less sure, since r²SCAN misplaces such a shell.", "With the Fermi level at the valence-band top, the formation energy is 1.48 eV at a charge of +3, 9.09 eV at −2 and 13.11 eV at −3. By these runs those charges are never stable, and in a larger cell the defect may not keep them.", "HSE06 often makes so wide a gap too narrow, by a few tenths of an eV or, in the widest, by over 2 eV, so levels may lie further from one edge or both than is given, and one just inside the true gap may be missed. The edges' error also passes into the formation energies of charged states, and of those with a shallow or localised carrier.", "The chemical potentials rest on energies at 0 K in r²SCAN+rVV10, by our DFT code, of the elements, the host and any competing phases, each relaxed within its symmetry and searched for lower magnetic states in small cells. Those phases were picked from lists of known and predicted crystals by earlier calculations and learned potentials' estimates, so one may have been missed. Unmeasured cells that seem to be only the host with a little of the guest weren't counted."], "on HSE06": ["Our DFT code then relaxed the perfect cell and eight of the defect's structures in HSE06, on the same lattice but without dispersion forces. The perfect cell's atoms moved by up to 0.01 Å, which gained 0.00 eV, and the defect's structures were given the same moves beforehand. The valence-band top and the gap of 2.94 eV are HSE06's by our DFT code for the crystal's own cell, whose atoms were relaxed likewise, but on a k-mesh and with its symmetry kept. That hardly changed the gap.", "At each structure's end our DFT code searched for a lower electronic state, with the net spin free. The atoms were held in that search, so it can miss a state that is lower only once they have moved. For the states that count it found none more than 0.03 eV lower.", "With r²SCAN+rVV10, VASP also relaxed the states that are stable or nearly so in a larger supercell, of 96 atoms whose images lie 14.2 Å apart, and corrected them likewise. That changed their energies by −0.03 eV at +1, 0.00 eV at 0 and −0.02 eV at −1. HSE06 wasn't run in that cell, and its energies at those charges are given the same changes. Any other charge takes the change of the nearest one that was repeated.", "As the Fermi level rises through the gap, the defect's charge goes from +1 to −1. (+1/−1) lies 2.49 eV above the valence-band top and 0.45 eV below the conduction-band bottom. It takes more than one electron at once, but there the charge 0 lies 0.01 eV higher, so near that a negative U isn't shown.", "Counting from the valence-band top, the study from r²SCAN+rVV10's energies, in the same gap, has (+1/−1) at 2.35 eV.", "At a charge of +1, it has 2 Se at 2.40 Å and 1 Zn at 2.47 Å, and one Zn atom has moved 0.8 Å away from it. At a charge of −1, it has 4 Mg at 2.71 to 2.77 Å, 2 Zn at 2.76 Å and 4 Se at 2.85 to 2.93 Å.", "The defect's own relaxation in HSE06 gained 0.06 eV at +3, 0.08 eV at +2, 0.01 eV at +1, 0.01 eV at 0, 0.01 eV at −1, 0.01 eV at −2 and 0.02 eV at −3.", "The following capture's numbers are only for information, and aren't settled, since one of its two states isn't counted as stable. At a charge of −1 the defect can capture a hole from the valence-band top, which frees 2.47 eV. The atoms then move, by 3.4 amu^½ Å in mass-weighted distance, and give 0.47 eV to phonons, so the emission peaks at 2.01 eV. Of that relaxation, 0.11 eV is the correction for the cell's size, mostly for the ions' polarisation beyond it. The motion and its forces are only those within the cell. By the forces that set off that motion, the phonons' mean energy is 27 meV, and so the Huang–Rhys factor is 17. That makes the band 0.26 eV wide at half its height in the cold, and 0.38 eV at 300 K. The two states' parabolas cross 2.2 eV up, which is the classical barrier to capture without light. Any error in HSE06's gap passes into these energies. This capture is at the level (0/−1), 2.47 eV above the valence-band top and 0.47 eV below the conduction-band bottom. That isn't among the levels above, since the state at a charge of 0 misses being stable by 0.01 eV where it comes nearest. In that state, with one unpaired electron, it has 4 Se at 2.74 to 2.79 Å, 4 Mg at 2.82 to 2.86 Å and 2 Zn at 2.85 to 2.88 Å.", "At a charge of −3 at least one starting structure didn't settle, or moved atoms too far out for this cell, and is left out. Where Au has a partly filled d or f shell, its levels are less sure, since its starting structures and spins come from semilocal functionals, and a hybrid too can misplace such a shell.", "HSE06 often makes so wide a gap too narrow, by a few tenths of an eV or, in the widest, by over 2 eV, so levels may lie further from one edge or both than is given, and one just inside the true gap may be missed."], "on DD-RSH-CAM": ["Our DFT code then relaxed the perfect cell and eight of the defect's structures in DD-RSH-CAM, on the same lattice but without dispersion forces. The perfect cell's atoms moved by up to 0.02 Å, which gained 0.04 eV, and the defect's structures were given the same moves beforehand. The valence-band top and the gap of 3.75 eV are DD-RSH-CAM's by our DFT code for the crystal's own cell, whose atoms were relaxed likewise, but on a k-mesh and with its symmetry kept. That widened the gap by 0.01 eV. DD-RSH-CAM's share of exact exchange falls from 100% at short range to 19% at long range, which is the inverse of the crystal's electronic permittivity, and is half way between at 0.4 Å.", "At each structure's end our DFT code searched for a lower electronic state, with the net spin free. The atoms were held in that search, so it can miss a state that is lower only once they have moved. For the states that count it found none more than 0.03 eV lower.", "With r²SCAN+rVV10, VASP also relaxed the states that are stable or nearly so in a larger supercell, of 96 atoms whose images lie 14.2 Å apart, and corrected them likewise. That changed their energies by −0.03 eV at +1, 0.00 eV at 0 and −0.02 eV at −1. DD-RSH-CAM wasn't run in that cell, and its energies at those charges are given the same changes. Any other charge takes the change of the nearest one that was repeated.", "As the Fermi level rises through the gap, the defect's charge goes from +1 to 0, then −1. (+1/0) lies 2.98 eV above the valence-band top and 0.77 eV below the conduction-band bottom. (0/−1) lies 3.05 eV above the valence-band top and 0.71 eV below the conduction-band bottom.", "Counting from the valence-band top, the study from r²SCAN+rVV10's energies, in HSE06's gap of 2.9 eV, has (+1/−1) at 2.35 eV. That puts (+1/−1) 0.59 eV below HSE06's conduction-band bottom.", "At a charge of +1, it has 2 Se at 2.39 Å and 1 Zn at 2.48 Å, and one Zn atom has moved 0.8 Å away from it. At a charge of 0, with one unpaired electron, it has 4 Se at 2.74 to 2.78 Å, 4 Mg at 2.82 to 2.87 Å and 2 Zn at 2.86 to 2.89 Å. At a charge of −1, it has 4 Mg at 2.71 to 2.77 Å, 2 Zn at 2.76 Å and 4 Se at 2.85 to 2.93 Å.", "At a charge of +3 it can rearrange, but the best such structure that was found misses being stable by 0.71 eV where it comes nearest: it has 5 Se at 2.59 to 3.13 Å, 2 Mg at 2.85 to 2.89 Å and 2 Zn at 2.86 Å.", "The defect's own relaxation in DD-RSH-CAM gained 0.09 eV at +3, 0.13 eV at +2, 0.02 eV at +1, 0.01 eV at 0, 0.01 eV at −1, 0.01 eV at −2 and 0.05 eV at −3.", "At a charge of 0 the defect can capture a hole from the valence-band top, which frees 2.98 eV. The atoms then rearrange, by 46.3 amu^½ Å in mass-weighted distance, and give 0.50 eV to phonons, so the emission peaks at 2.48 eV. Of that relaxation, 0.09 eV is the correction for the cell's size, mostly for the ions' polarisation beyond it. The motion and its forces are only those within the cell. An atom moves by 1.5 Å or more, even to the nearest copy of the final structure. Any error in DD-RSH-CAM's gap passes into these energies. One pair of parabolas doesn't describe so long a move, so the phonons' energy, the Huang–Rhys factor and the barrier can't be trusted. This isn't the light of a transition within Au's own d or f shells, which wasn't calculated. This hybrid's light, as it's calculated here, wasn't checked against measurement.", "At a charge of −3 at least one starting structure didn't settle, or moved atoms too far out for this cell, and is left out. Where Au has a partly filled d or f shell, its levels are less sure, since its starting structures and spins come from semilocal functionals, and a hybrid too can misplace such a shell.", "The charge 0 is stable by only 0.03 eV, which is within this method's error, so it may not be stable at all."]}, "run_times": ["HSE06 single point, with a search for lower states, in our DFT code, 2 runs (48 to 49 atoms): 172 to 198 s each on 8 vCPUs (AMD EPYC, Intel Xeon).", "HSE06 relaxation, with a search for lower states, in our DFT code, 9 runs (48 to 49 atoms): 113 to 853 s each on 8 vCPUs (AMD EPYC, Intel Xeon).", "HSE06 band edges of the host in our DFT code, 2 runs (4 atoms): 7 to 9 s each on 16 vCPUs (AMD EPYC).", "HSE06 relaxation of the host's own cell in our DFT code (4 atoms): 27 s on 8 vCPUs (Intel Xeon).", "DD-RSH-CAM single point, with a search for lower states, in our DFT code, 2 runs (48 to 49 atoms): 138 to 247 s each on 8 vCPUs (AMD EPYC).", "DD-RSH-CAM relaxation, with a search for lower states, in our DFT code, 10 runs (48 to 49 atoms): 201 to 1,983 s each on 8 vCPUs (AMD EPYC, Intel Xeon).", "DD-RSH-CAM band edges of the host in our DFT code, 2 runs (4 atoms): 10 to 18 s each on 16 vCPUs (AMD EPYC).", "DD-RSH-CAM relaxation of the host's own cell in our DFT code (4 atoms): 16 s on 8 vCPUs (Intel Xeon).", "HSE06 single point of a reference in our DFT code (1 atoms): 9 s on 8 vCPUs (AMD EPYC).", "r²SCAN+rVV10 single point, with a search for lower states, in our DFT code, 3 runs (48 to 49 atoms): 35 to 91 s each on 8 vCPUs (AMD EPYC).", "r²SCAN+rVV10 single point of a reference in our DFT code (1 atoms): 4 s on 8 vCPUs (AMD EPYC).", "G₀W₀ of the host in our DFT code (4 atoms): 22 s on 16 vCPUs (Intel Xeon).", "G₀W₀ of a doped supercell in our DFT code, 2 runs (49 atoms): 134 to 182 s each on 16 vCPUs (AMD EPYC)."]}